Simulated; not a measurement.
{"formula": "SrMgZn2F8", "space_group": "Cmmm", "property": "lattice thermal conductivity", "of": {"temperature_K": 300}, "method": {"name": "harmonic phonons by finite displacements in r²SCAN", "program": "Our DFT code for the forces and phonopy 4.13 for the interpolation, with our own scripts for the force constants and sums", "known_error": "In our tests of r²SCAN, 11 of 136 crystals with a measured structure had an imaginary mode, and in 7 crystals whose lowest mode was at 20i to 73i cm⁻¹, VASP's lay within 9 cm⁻¹ of it."}, "notes": ["Wavevectors q are in the reciprocal axes of the conventional cell.", "The remaining notes are on the crystal's structure and ground state.", "The gap of a halide in r²SCAN is typically 25 to 35% too narrow, by our tests."], "structure": {"cell": {"a": 6.693, "b": 7.032, "c": 6.646}, "sites": [["Sr", "2a", 0, 0, 0], ["Mg", "2d", 0, 0, 0.5], ["Zn", "4l", 0, 0.5, 0.2671], ["F", "4i", 0, 0.3315, 0], ["F", "4j", 0, 0.2967, 0.5], ["F", "8o", 0.2068, 0, 0.2885]], "relaxed_in": "r²SCAN", "starting_structure": "a calculated one from the Alexandria database"}, "values": {"conductivity_W_per_m_K": null}, "ground_state": {"method": "r²SCAN", "program": "our DFT code", "energy_above_hull_meV_per_atom": 78, "magnetic_order": "none"}, "notes_on_the_results": {"notes": ["No conductivity was calculated, since the Boltzmann equation needs every phonon to be real.", "There are imaginary modes at 10 of the 10 wavevectors that were calculated. The lowest calculated mode is 49i cm⁻¹ at q = (0, 1/2, 0). It has 73% of its kinetic energy on F and 26% on Sr, and moves the atoms mostly along a. F moves furthest. So the crystal would distort at 0 K, unless zero-point motion prevents it. Heat can make such a structure stable, which harmonic phonons can't show."]}, "run_times": {"this_property": ["Our DFT code, r²SCAN single point, 57 runs: from 10 s (12 atoms, 64 k-points) to 63 s (24 atoms, 32 k-points) on 4 vCPUs (Intel Xeon), summing to 30 min.", "Our DFT code, r²SCAN single point, 24 runs (48 atoms, 16 k-points): 10 to 37 s each on 16 vCPUs, summing to 7.5 min.", "Our DFT code, r²SCAN DFPT permittivity and Born charges with their ground state (12 atoms, 72 k-points, further k-points of its own for the field's response): 15 s on 16 vCPUs (Intel Xeon).", "phonopy, phonon spectrum and thermal properties from given force constants (12 atoms): 3 s on 4 vCPUs (AMD EPYC).", "phonopy, phonon density of states from given force constants (12 atoms): 2 s on 4 vCPUs (AMD EPYC).", "Together these used 4.1 vCPU-hours."]}}